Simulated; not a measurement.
{"formula": "Ba2B5O9Cl", "space_group": "Pnn2", "property": "relaxed structure and formation energy", "method": {"name": "r²SCAN", "program": "dft", "known_error": "On oxides and halides in our tests, it missed measured formation enthalpies by 0.07 eV per atom and volumes by 1% on average. Its competing phases and elements may have used any of our builds. Put on one zero, their energies agreed within 0.13 meV per atom in nine of ten, but about one magnetic run in fifty ended in another state."}, "notes": ["A learned potential took the relaxation's first steps, and DFT finished it. No distortion of lower symmetry was looked for, except any that an order of spins or orbitals brings, so the crystal may be unstable against one.", "The hull is built from a list of measured and predicted phases of these elements, in the same method. Most of those were relaxed by a learned potential and then loosely by DFT, which in a few left the potential's cell as it was.", "A label such as Ba1 counts that element's sites, in the structure's order.", "The formation energy is relative to bcc Ba, α-rhombohedral B, O₂ molecules and Cl₂ molecules.", "Our list of phases has no other structure of this formula, so none was compared.", "The gap in r²SCAN is typically 20 to 30% too narrow, by our tests."], "structure": {"cell": {"a": 11.67, "b": 11.603, "c": 6.686}, "sites": [["Ba", "4c", 0.0198, 0.2307, 0], ["Ba", "4c", 0.2445, 0.5436, 0.1541], ["B", "4c", 0.0436, 0.7264, 0.4682], ["B", "4c", 0.1807, 0.2986, 0.5033], ["B", "4c", 0.2134, 0.7149, 0.6836], ["B", "4c", 0.2289, 0.8136, 0.349], ["B", "4c", 0.249, 0.9894, 0.1342], ["O", "4c", 0.0685, 0.2732, 0.4126], ["O", "4c", 0.0859, 0.7074, 0.6547], ["O", "4c", 0.1205, 0.7488, 0.314], ["O", "4c", 0.1826, 0.2667, 0.7165], ["O", "4c", 0.2029, 0.4245, 0.4849], ["O", "4c", 0.2092, 0.9378, 0.3045], ["O", "4c", 0.2308, 0.7314, 0.8964], ["O", "4c", 0.2327, 0.1052, 0.1015], ["O", "4c", 0.2389, 0.3074, 0.06], ["Cl", "2a", 0, 0, 0.77], ["Cl", "2b", 0, 0.5, 0.0053]], "relaxed_in": "r²SCAN", "before_relaxation": {"source": "a measured one from the Crystallography Open Database", "space_group": "Pnn2", "cell": {"a": 11.583, "b": 11.636, "c": 6.682}, "sites": [["Ba", "4c", 0.0193, 0.2315, 0], ["Ba", "4c", 0.2452, 0.5433, 0.1544], ["B", "4c", 0.042, 0.7262, 0.4679], ["B", "4c", 0.1813, 0.2986, 0.5039], ["B", "4c", 0.2129, 0.715, 0.6832], ["B", "4c", 0.2288, 0.8139, 0.3485], ["B", "4c", 0.2484, 0.9892, 0.1342], ["O", "4c", 0.0697, 0.2742, 0.4116], ["O", "4c", 0.085, 0.7064, 0.6551], ["O", "4c", 0.1201, 0.7486, 0.3135], ["O", "4c", 0.1821, 0.2665, 0.7178], ["O", "4c", 0.2046, 0.4243, 0.4834], ["O", "4c", 0.2083, 0.938, 0.3048], ["O", "4c", 0.2299, 0.7305, 0.8975], ["O", "4c", 0.2313, 0.1059, 0.1011], ["O", "4c", 0.2392, 0.3072, 0.0611], ["Cl", "2a", 0, 0, 0.7729], ["Cl", "2b", 0, 0.5, 0.0109]]}}, "values": {"formation_energy_eV_per_atom": -2.865, "energy_above_hull_meV_per_atom": 0, "cohesive_energy_eV_per_atom": 6.51, "band_gap_eV": 5.86, "gap_is_direct": false, "least_direct_gap_eV": 5.88, "density_g_per_cm3": 3.73, "volume_Å3_per_atom": 13.31, "magnetic_order": "none", "dimensions_of_bonding": 3, "is_polar": true, "nearest_neighbours_Å": {"B–O": 1.36, "Ba–O": 2.65, "Ba–Cl": 3.06}, "neighbours": {"Ba1 and Ba2": "7 O at 2.65 to 3.09 Å and 2 Cl at 3.06 to 3.13 Å", "B1 and B5": "3 O at 1.36 to 1.39 Å", "B2, B3 and B4": "4 O at 1.45 to 1.52 Å", "O1, O2, O5 and O6": "2 B at 1.36 to 1.50 Å (118 to 138° apart) and 1 Ba at 2.65 to 2.86 Å", "O3, O4, O7 and O9": "2 B at 1.39 to 1.49 Å (119 to 130° apart) and 2 Ba at 2.67 to 3.04 Å", "O8": "2 B at 1.37 and 1.52 Å (135° apart) and 2 Ba at 2.96 and 3.09 Å", "Cl1 and Cl2": "4 Ba at 3.06 to 3.13 Å"}, "shortest_distances_of_other_pairs_Å": {"Ba–B": 3.25}, "lowest_mixture_of_other_formulas": [{"formula": "BaB4O7", "space_group": "Pnma", "share_of_atoms": 0.706, "formation_energy_eV_per_atom": -2.807, "structure_is_from": "the Materials Project"}, {"formula": "BaB2O4", "space_group": "P2_1/c", "share_of_atoms": 0.206, "formation_energy_eV_per_atom": -2.903, "structure_is_from": "our own calculations"}, {"formula": "BaCl2", "space_group": "Fm-3m", "share_of_atoms": 0.088, "formation_energy_eV_per_atom": -2.951, "structure_is_from": "the Materials Project"}], "energy_above_that_mixture_meV_per_atom": -25}, "measured": ["Measured at an unlisted temperature: a = 11.583 Å, b = 11.636 Å and c = 6.682 Å (Held et al., Zeitschrift für Kristallographie - New Crystal Structures 217, 463, 2002; COD 8100803). The relaxed volume is 0.5% larger. In the measured cell, the relaxed fractional coordinates put every atom within 0.04 Å of its measured place.", "Measured on Ba2B5O9Cl (Pnn2): density 3.75 g/cm³ (Eu-doped).", "Measured: optical gap 6.56 eV (powder, 300 K, UV-vis-NIR diffuse reflectance).", "Measured: volume 13.24 Å³/atom (293 K, diffraction)."], "notes_on_the_results": {"notes": ["Through its 7 O and 2 Cl, each Ba shares faces with 2 Ba, edges with 1 Ba and 4 B, and corners with 3 Ba and 6 B. Through its 3 to 4 O, each B shares edges with 1 to 3 Ba, and corners with 1 to 4 Ba and 3 to 4 B (B–O–B 118 to 138°).", "The BaB₂O₄ in the mixture lies 8 meV per atom below a measured form, which is in space group R3c (COD 2015570).", "The BaCl₂ in the mixture lies 4 meV per atom below its usual form, which is in space group Pnma (COD 1528836).", "The relaxed crystal is itself among the listed phases, one from the Materials Project, and the Materials Project or the COD lists a sample in its space group.", "No moments survive from a start with parallel spins.", "The band gap is indirect, from the zone-boundary point k = (0.5, 0.5, 0.5) to Γ. The least direct gap lies at Γ. Here k is in the reciprocal axes of the conventional cell."]}, "run_times": {"relaxation_and_ground_state": ["The learned potential PET-MAD, first guess at the structure, which DFT may not use (68 atoms): 39 s on 4 vCPUs (AMD EPYC).", "r²SCAN single point, 2 runs (68 atoms): 25 s (12 k-points, spin-polarised) and 39 s (54 k-points) on 16 vCPUs (AMD EPYC).", "r²SCAN relaxation (68 atoms, 12 k-points, 5 steps): 28 s on 16 vCPUs (AMD EPYC).", "r²SCAN single point with band energies, 2 runs (68 atoms, 12 k-points): 32 s (bands at 22 k-points) and 55 s (bands at 46 k-points) on 16 vCPUs (AMD EPYC).", "Together these used 50 vCPU-minutes."]}}